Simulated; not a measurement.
{"formula": "Zn2SiSe4", "space_group": "I-42m", "property": "Seebeck coefficient against doping and temperature", "of": {"carriers": "holes"}, "method": {"name": "Boltzmann equation at a constant relaxation time, on r²SCAN's bands with spin–orbit coupling", "program": "The DFT code and BoltzTraP2 26.3.1", "known_error": "In our only tests with gaps over 1 eV in r²SCAN, on three oxides and TiCoSb, whose gaps reach 2.2 eV, it fell short of all 14 measured coefficients, typically by a third."}, "notes": ["BoltzTraP2 interpolated the bands from 284 k-points that symmetry leaves distinct, and misses further points near the edges by about 1 meV.", "Each mass is that of one parabolic band with as many holes and the same conductivity or Seebeck coefficient.", "The values without an axis are for grains of all orientations side by side.", "While one sign of carrier conducts, the coefficient depends on how the relaxation time changes with energy, and not on its length. The second set of values has scattering in proportion to the density of states, which in doped crystals missed measurements by more, nearly always falling short, and sometimes had the wrong sign.", "Doping only moves the Fermi level in the static crystal's bands, which is crude at 10²¹ per cm³. Phonon drag and polarons are left out, and whether the crystal can be so doped or so heated isn't calculated.", "The remaining notes are on the crystal's structure and ground state.", "The gap in r²SCAN is typically 20 to 30% too narrow, by our tests."], "caution": "Some of these results are doubtful; see the notes after them.", "structure": {"cell": {"a": 5.719, "c": 10.269}, "sites": [["Zn", "4d", 0, 0.5, 0.25], ["Si", "2a", 0, 0, 0], ["Se", "8i", 0.2429, 0.2429, 0.1135]], "relaxed_in": "r²SCAN", "starting_structure": "a calculated one, made by putting other elements into a structure from the Materials Project or the Crystallography Open Database and relaxing it with the learned potential PET-OMat"}, "values": {"net_doping_per_cm3": [1e+18, 1e+19, 1e+20, 1e+21], "seebeck_coefficient_microvolt_per_K": {"300 K": [638, 443, 268, 132], "600 K": [769, 571, 375, 188], "900 K": [808, 610, 412, 215]}, "seebeck_coefficient_with_scattering_by_density_of_states_microvolt_per_K": {"300 K": [478, 283, 108, 34], "600 K": [642, 444, 253, 108], "900 K": [735, 537, 342, 172]}, "seebeck_coefficient_by_axis_microvolt_per_K": {"a": {"300 K": [649, 453, 277, 134], "600 K": [771, 572, 376, 187], "900 K": [807, 608, 410, 213]}, "c": {"300 K": [624, 429, 257, 130], "600 K": [767, 569, 374, 190], "900 K": [810, 611, 414, 218]}}, "conductivity_over_relaxation_time_1e18_per_ohm_m_s": {"300 K": [0.028, 0.28, 2.6, 20], "600 K": [0.018, 0.18, 1.8, 16], "900 K": [0.014, 0.14, 1.4, 13]}, "conductivity_over_relaxation_time_by_axis_1e18_per_ohm_m_s": {"a": {"300 K": [0.023, 0.23, 2.2, 18], "600 K": [0.016, 0.16, 1.6, 14], "900 K": [0.013, 0.13, 1.2, 12]}, "c": {"300 K": [0.037, 0.36, 3.3, 24], "600 K": [0.023, 0.23, 2.2, 19], "900 K": [0.018, 0.18, 1.7, 16]}}, "fermi_level_below_the_valence_band_top_eV": {"300 K": [-0.11, -0.05, 0.02, 0.1], "600 K": [-0.31, -0.2, -0.07, 0.06], "900 K": [-0.54, -0.36, -0.18, 0.01]}, "conductivity_mass_in_electron_masses": {"300 K": [1.0, 1.0, 1.1, 1.4], "600 K": [1.5, 1.5, 1.6, 1.8], "900 K": [2.0, 2.0, 2.0, 2.2]}, "seebeck_mass_in_electron_masses": {"300 K": [3.1, 3.1, 3.7, 5.1], "600 K": [4.2, 4.2, 4.3, 4.3], "900 K": [3.8, 3.8, 3.8, 3.6]}, "highest_power_factor_over_relaxation_time_1e10_W_per_m_K2_s": {"300 K": 35, "600 K": 57, "900 K": 61}, "doping_at_that_power_factor_per_cm3": {"300 K": 1e+21, "600 K": 1e+21, "900 K": 1e+21}, "seebeck_coefficient_at_that_power_factor_microvolt_per_K": {"300 K": 132, "600 K": 188, "900 K": 215}, "gap_of_these_bands_eV": 2.58}, "ground_state": {"method": "r²SCAN", "program": "dft", "energy_above_hull_meV_per_atom": 12, "magnetic_order": "none"}, "notes_on_the_results": {"notes": ["The bands have a gap of 2.58 eV, against a gap of 2.58 eV without spin–orbit coupling.", "Within 0.3 eV of their top, the valence bands have maxima at the zone-boundary point k = (0.5, 0.5, 0) (2 valleys), at Γ (one valley, shared by 2 bands, 0.04 eV lower), at a point near k = (0.53, 0, 0) (4 valleys, in one spin–orbit branch, 0.07 eV lower) and at a point near k = (0.53, 0, 0) (4 valleys, in one spin–orbit branch, 0.11 eV lower). Here k is in the reciprocal axes of the conventional cell. Valleys with a barrier of under 15 meV between them count as one. Where the coupling parts the spins, a valley that is named for a point may lie beside it.", "The highest power factor is sought among the dopings of 10¹⁷ to 10²¹ per cm³ that give the coefficient the carriers' own sign, and leave the Fermi level within 0.5 eV of the gap. At 300, 600 and 900 K it is still rising at one of those limits."]}, "run_times": {"this_property": ["r²SCAN+SOC single point with band energies, 3 runs (7 atoms, 75 k-points): from 15 s (bands at 30 k-points) to 40 s (bands at 147 k-points) on 16 vCPUs (AMD EPYC), summing to 86 s.", "r²SCAN+SOC single point with band energies (7 atoms, 75 k-points, bands at 3 k-points): 12 s on 4 vCPUs (AMD EPYC).", "BoltzTraP2, band interpolation and Boltzmann transport (7 atoms, 14 bands, 284 irreducible k-points): 14 s on 4 vCPUs (Intel Xeon).", "BoltzTraP2, band interpolation and search for valleys (7 atoms, 14 bands, 284 irreducible k-points): 10 s on 4 vCPUs (Intel Xeon).", "Together these used 25 vCPU-minutes."]}}